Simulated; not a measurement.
{"formula": "ScAgGe", "space_group": "P-62m", "property": "surface energy and work function", "of": {"face": "(1 0 -1 0)", "terminations": ["half a plane of Ag, with Ge at 0.47 Å beneath it as cut", "half a plane of Ag, with ScAgGe at 1.52 Å beneath it as cut"]}, "method": {"name": "r²SCAN on a slab", "program": "dft", "known_error": "In our r²SCAN tests, work functions were 0.2 eV too low on average and up to 0.7 (37 faces of 16 crystals), and five elements' mean surface energies within 21% of measurement; compounds' are untested."}, "notes": ["The surface stress is rough: in our test on one face of a metal, it went from 0.8 to 1.9 N/m with the mesh and the thickness.", "The cut leaves half of one plane on each side, and a face that ends in a whole plane can have very different values.", "The cut breaks 18.0 Sc–Ag (3.03 to 3.21 Å), 10.8 Ag–Ge (2.61 to 2.67 Å), 10.8 Sc–Ge (2.87 to 2.89 Å), 7.2 Sc–Sc (3.58 Å) and 3.6 Ag–Ag (3.03 Å) bonds per nm², for the two new faces together.", "The slab's two sides differ, so its energy and stress are their means, and any pair of numbers is in the order of the terminations.", "The slab is bare and stoichiometric. A learned potential (PET-OMat) chose its cut and starting positions, from which r²SCAN relaxed it, with its middle held. A reconstruction may have been missed, and no other thickness was tried."], "structure": {"cell": {"a": 6.886, "c": 4.027}, "sites": [["Sc", "3f", 0.4163, 0, 0], ["Ag", "3g", 0.746, 0, 0.5], ["Ge", "1a", 0, 0, 0], ["Ge", "2d", "1/3", "2/3", 0.5]], "relaxed_in": "r²SCAN", "starting_structure": "a calculated one from the Materials Project", "slab": {"atoms": 54, "thickness_A": 17.9, "surface_cell": {"a": 6.89, "b": 8.05, "gamma": 90.0}}}, "values": {"mean_surface_energy_J_per_m2": 1.5, "work_function_eV": [4.29, 4.19], "mean_tensile_surface_stress_averaged_over_directions_N_per_m": 1.1, "outer_atoms_move_out_from_slab_middle_A": [{"Ag": -0.09}, {"Ag": -0.14}]}, "ground_state": {"method": "r²SCAN", "program": "dft", "energy_above_hull_meV_per_atom": 0, "magnetic_order": "none"}, "notes_on_the_results": {"notes": ["Another cut of this face gives 1.47 J/m², as the mean of its two sides.", "Another cut of this face gives 1.47 J/m²."]}, "run_times": {"this_property": ["The learned potential PET-OMat, first guess at the structure, which DFT may not use (9 atoms): 8 s on 4 vCPUs (AMD EPYC).", "The learned potential PET-OMat, screening and relaxations of candidate slabs, 3 runs (at most 112 atoms): from 25 s (1 face) to 4.6 min (11 faces) on 16 vCPUs, summing to 5.9 min.", "r²SCAN relaxation in a fixed cell, 5 runs (cell with vacuum): from 22 s (27 atoms, 36 k-points, 4 steps) to 4.1 min (54 atoms, 30 k-points, 6 steps) on 16 vCPUs (AMD EPYC), summing to 9.6 min.", "r²SCAN single point, 6 runs: from 31 s (27 atoms, 64 k-points, cell with vacuum) to 3.6 min (54 atoms, 56 k-points, cell with vacuum) on 16 vCPUs (AMD EPYC), summing to 11 min.", "r²SCAN single point, 3 runs (9 atoms): from 29 s (1,088 k-points) to 2.6 min (1,225 k-points) on 4 vCPUs (AMD EPYC), summing to 4.8 min.", "Together these used 7.4 vCPU-hours.", "These runs were for 5 cuts of its faces together."]}}